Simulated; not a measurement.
{"formula": "WO3", "space_group": "P6/mmm", "property": "electric field gradients and quadrupole couplings", "method": {"name": "r²SCAN", "program": "dft", "known_error": "In our tests on 74 crystals, 83 quadrupole couplings of various elements lay typically 10% from the measured ones, and within 25% four times in five, though small ones can be far off."}, "notes": ["The gradients are for atoms at rest. Vzz is the tensor's principal value of largest size. A coupling is the size of eQVzz/h, for the isotope's tabulated quadrupole moment Q (Stone, IAEA, INDC(NDS)-0833, 2021). A site's number counts its element's sites in the structure's order.", "Spin–orbit coupling is left out, which can move the gradients at and beside W. In our tests it moved some heavy elements' by next to nothing, and Bi's in Bi₂Se₃ by over half.", "We haven't compared a gradient at W with measurement, so the known error doesn't cover it."], "caution": "Some of these results are doubtful; see the notes after them.", "structure": {"cell": {"a": 7.381, "c": 3.797}, "sites": [["W", "3f", 0.5, 0, 0], ["O", "3g", 0.5, 0, 0.5], ["O", "6l", 0.2142, 0.4284, 0]], "relaxed_in": "r²SCAN", "starting_structure": "a calculated one from the Materials Project"}, "values": {"sites": {"W": {"Vzz_1e21_V_per_m2": -9.04, "asymmetry": 0.97}, "O1": {"Vzz_1e21_V_per_m2": 3.27, "asymmetry": 0.15, "Vzz_axis": "along c (towards a neighbouring W)", "isotope": "17O", "quadrupole_coupling_size_MHz": 2.03, "highest_NQR_line_MHz": 0.605}, "O2": {"Vzz_1e21_V_per_m2": 2.88, "asymmetry": 0.39, "Vzz_axis": "at right angles to c", "isotope": "17O", "quadrupole_coupling_size_MHz": 1.78, "highest_NQR_line_MHz": 0.52}}}, "ground_state": {"method": "r²SCAN", "program": "dft", "energy_above_hull_meV_per_atom": 48, "magnetic_order": "none"}, "notes_on_the_results": {"notes": ["By Löwdin's projections, O1's p orbital along the axis of Vzz holds 1.58 electrons, and the two across it 1.65 each on average; O2's p orbital along the axis of Vzz holds 1.58 electrons, and the two across it 1.64 each on average. These counts move charge from anions to cations, so they compare only between sites with like neighbours, and to about 0.03 electron. In our tests an imbalance of under 0.2 electron followed the gradient poorly.", "Where the asymmetry is near 1, Vzz's sign and axis say little.", "The remaining notes are on the crystal's structure and ground state.", "The crystal lies 48 meV per atom above another structure of this formula, a measured one (COD 2106293) in space group P-1.", "At its size, the gap in r²SCAN is typically 20 to 40% too narrow, by our tests, and can be under half the real one."]}, "run_times": {"this_property": ["r²SCAN single point with electric field gradients (12 atoms, 250 k-points): 6 s on 4 vCPUs (AMD EPYC).", "r²SCAN single point (12 atoms, 250 k-points): 10 s on 4 vCPUs (AMD EPYC).", "Together these used 64 vCPU-seconds."]}}